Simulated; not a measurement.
{"series": "Wet etching by H₃PO₄, with 3 further water molecules: B–OSi(OH)₃, with OH or F on the centre", "what_changes": "the number of F groups on the centre", "about": "These values are gathered from the members' own records, and the series may have further members that aren't given here. A pair of members is compared in the methods that have both. The methods disagree on it if two put it in opposite orders, each by more than any stated margin, and it's otherwise too close to tell if one is within that margin. Signs are counted likewise. A percentage is null where the mean size is within the margin. Agreement between methods doesn't show that they're right.", "quantities": [{"quantity": "the free-energy barrier at 25 °C, in kJ/mol, as the largest rise from the separate reactants, their complex or an intermediate", "methods_and_checks": ["Each cluster is a free molecule, whose name gives the bond that breaks after a dash, or as atoms 1 and 2 of its SMILES, and one step's rate isn't a film's etch rate. The functionals' values are def2-TZVPD single points by PySCF 2.15.1, in SMD water unless another continuum is named, on B3LYP-D4's structures, which a learned potential proposed, and with B3LYP-D4's vibrations. Any CCSD(T) is Psi4 1.11's DLPNO, with MP2's correction to the basis limit and ωB97M-V's solvation. The separate reactants are the cluster alone, and the etchant with its waters, each at 1 mol/L but for water, which is pure. Every method's barrier is along the path whose top is the lowest found by ωB97M-V, though it may start from a minimum beside that path, and every method's highest free energy is on that same path, which needn't be the lowest by the other methods. These calculations missed their check against measurements. ωB97M-V's barriers are 13 kJ/mol (17%) off on average for molecules in water, and order 49 of 53 clearly different pairs rightly, but its differences are about as far off as the measured ones are large. Against films' etch rates it's 27 kJ/mol (30%) off for Si, Ge and their compounds, and 44 (54%) too low for metals' oxides. It orders only 24 of 35 clear pairs of films rightly, and wrongly makes nitride faster than silica in dilute HF, and Ge slower than Si in H₂O₂."], "members": [{"member": "B(OH)₂–OSi(OH)₃", "note": "Associative.", "ωB97M-V": 51.5, "PBE0-D3(BJ)": 45.8, "r²SCAN-D4": 40.7, "LC-ωPBE-D3(BJ)": 48.9, "CCSD(T)": 62.5, "ωB97M-V in C-PCM": 47.0}, {"member": "B(OH)F–OSi(OH)₃", "note": "Associative.", "ωB97M-V": 46.8, "PBE0-D3(BJ)": 47.7, "r²SCAN-D4": 44.3, "LC-ωPBE-D3(BJ)": 52.6}, {"member": "BF₂–OSi(OH)₃", "note": "Associative. Its record lists a doubt.", "ωB97M-V": 77.6, "PBE0-D3(BJ)": 73.4, "r²SCAN-D4": 72.7, "LC-ωPBE-D3(BJ)": 81.9, "ωB97M-V in C-PCM": 78.1}]}, {"quantity": "the path's highest free energy above the separate reactants at 25 °C, in kJ/mol", "methods_and_checks": ["Each cluster is a free molecule, whose name gives the bond that breaks after a dash, or as atoms 1 and 2 of its SMILES, and one step's rate isn't a film's etch rate. The functionals' values are def2-TZVPD single points by PySCF 2.15.1, in SMD water unless another continuum is named, on B3LYP-D4's structures, which a learned potential proposed, and with B3LYP-D4's vibrations. Any CCSD(T) is Psi4 1.11's DLPNO, with MP2's correction to the basis limit and ωB97M-V's solvation. The separate reactants are the cluster alone, and the etchant with its waters, each at 1 mol/L but for water, which is pure. Every method's barrier is along the path whose top is the lowest found by ωB97M-V, though it may start from a minimum beside that path, and every method's highest free energy is on that same path, which needn't be the lowest by the other methods. These calculations missed their check against measurements. ωB97M-V's barriers are 13 kJ/mol (17%) off on average for molecules in water, and order 49 of 53 clearly different pairs rightly, but its differences are about as far off as the measured ones are large. Against films' etch rates it's 27 kJ/mol (30%) off for Si, Ge and their compounds, and 44 (54%) too low for metals' oxides. It orders only 24 of 35 clear pairs of films rightly, and wrongly makes nitride faster than silica in dilute HF, and Ge slower than Si in H₂O₂."], "members": [{"member": "B(OH)₂–OSi(OH)₃", "ωB97M-V": 51.5, "PBE0-D3(BJ)": 45.8, "r²SCAN-D4": 40.7, "LC-ωPBE-D3(BJ)": 48.9, "CCSD(T)": 62.5, "ωB97M-V in C-PCM": 47.0}, {"member": "B(OH)F–OSi(OH)₃", "ωB97M-V": 42.4, "PBE0-D3(BJ)": 39.3, "r²SCAN-D4": 33.0, "LC-ωPBE-D3(BJ)": 44.8}, {"member": "BF₂–OSi(OH)₃", "ωB97M-V": 44.7, "PBE0-D3(BJ)": 36.7, "r²SCAN-D4": 32.4, "LC-ωPBE-D3(BJ)": 45.8, "ωB97M-V in C-PCM": 50.1}]}, {"quantity": "the free energy of the whole reaction with the neutral reagent, between separate molecules with no explicit water at 25 °C, in kJ/mol", "methods_and_checks": ["Each cluster is a free molecule, whose name gives the bond that breaks after a dash, or as atoms 1 and 2 of its SMILES, and one step's rate isn't a film's etch rate. The functionals' values are def2-TZVPD single points by PySCF 2.15.1, in SMD water unless another continuum is named, on B3LYP-D4's structures, which a learned potential proposed, and with B3LYP-D4's vibrations. Any CCSD(T) is Psi4 1.11's DLPNO, with MP2's correction to the basis limit and ωB97M-V's solvation. The separate reactants are the cluster alone, and the etchant with its waters, each at 1 mol/L but for water, which is pure.", "Against eight measured equilibria, ωB97M-V's net reactions are 28 kJ/mol (109%) too favourable for the four in which HF replaces a borate's OH, and 6 (47%) off on average for the rest."], "members": [{"member": "B(OH)₂–OSi(OH)₃", "ωB97M-V": 6.8, "PBE0-D3(BJ)": 7.2, "r²SCAN-D4": 7.4, "LC-ωPBE-D3(BJ)": 7.4, "CCSD(T)": 6.7, "ωB97M-V in C-PCM": 8.0}, {"member": "B(OH)F–OSi(OH)₃", "ωB97M-V": 7.8, "PBE0-D3(BJ)": 7.7, "r²SCAN-D4": 7.3, "LC-ωPBE-D3(BJ)": 8.1, "CCSD(T)": 7.9, "ωB97M-V in C-PCM": 10.1}, {"member": "BF₂–OSi(OH)₃", "ωB97M-V": 18.0, "PBE0-D3(BJ)": 18.5, "r²SCAN-D4": 18.2, "LC-ωPBE-D3(BJ)": 18.6, "CCSD(T)": 17.7, "ωB97M-V in C-PCM": 21.6}], "agreement": {"margin": 4.0, "all methods": {"on_each_member's_sign": {"agree": 3, "disagree": 0}, "on_each_pair's_order": {"agree": 2, "disagree": 0, "too_close_to_tell": 1}}, "PBE0-D3(BJ) against ωB97M-V": {"on_each_member's_sign": {"agree": 3, "disagree": 0}, "on_each_pair's_order": {"agree": 2, "disagree": 0, "too_close_to_tell": 1}, "mean_difference": 0.267, "mean_absolute_difference_as_percent_of_the_mean_size": 3.1, "mean_absolute_difference_in_changes_between_members_as_percent_of_their_mean_size": 5.4}, "r²SCAN-D4 against ωB97M-V": {"on_each_member's_sign": {"agree": 3, "disagree": 0}, "on_each_pair's_order": {"agree": 2, "disagree": 0, "too_close_to_tell": 1}, "mean_difference": 0.1, "mean_absolute_difference_as_percent_of_the_mean_size": 4.0, "mean_absolute_difference_in_changes_between_members_as_percent_of_their_mean_size": 9.8}, "LC-ωPBE-D3(BJ) against ωB97M-V": {"on_each_member's_sign": {"agree": 3, "disagree": 0}, "on_each_pair's_order": {"agree": 2, "disagree": 0, "too_close_to_tell": 1}, "mean_difference": 0.5, "mean_absolute_difference_as_percent_of_the_mean_size": 4.6, "mean_absolute_difference_in_changes_between_members_as_percent_of_their_mean_size": 2.7}, "CCSD(T) against ωB97M-V": {"on_each_member's_sign": {"agree": 3, "disagree": 0}, "on_each_pair's_order": {"agree": 2, "disagree": 0, "too_close_to_tell": 1}, "mean_difference": -0.1, "mean_absolute_difference_as_percent_of_the_mean_size": 1.5, "mean_absolute_difference_in_changes_between_members_as_percent_of_their_mean_size": 3.6}, "ωB97M-V in C-PCM against ωB97M-V": {"on_each_member's_sign": {"agree": 3, "disagree": 0}, "on_each_pair's_order": {"agree": 2, "disagree": 0, "too_close_to_tell": 1}, "mean_difference": 2.37, "mean_absolute_difference_as_percent_of_the_mean_size": 21.8, "mean_absolute_difference_in_changes_between_members_as_percent_of_their_mean_size": 21.4}}}]}